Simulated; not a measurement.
{"material": "amorphous In₈₇Zn₇Sn₆ oxide", "family": "amorphous oxide semiconductors", "design": {"base": "In", "second": "Zn", "second_percent": 7, "third": "Sn", "third_percent": 6, "fourth": null, "fourth_percent": 0}, "nominal_atomic_percent": {"In": 34.87, "O": 59.92, "Sn": 2.4, "Zn": 2.81}, "method": "The learned potential PET-MAD-S 1.6 cooled 6 melts of about 98 atoms (starting temperature 3100 to 3400 K) at 67 to 680 K/ps, with its pressure corrected to DFT's, to 45% of their starting temperature, and then to 300 K in a few ps. r²SCAN+rVV10 then relaxed each glass's atoms and volume at 0 K. Springs kept the hot anions from pairing. So fast a quench leaves more disorder than a real glass has, and the composition may really crystallise or unmix. VASP then calculated the cells in r²SCAN+rVV10 at one k-point, without spin. A cell counts as relaxed if no force is over 0.15 eV/Å. A learned potential proposes how the ions follow a strain or a field, and directions in which it slides are pinned. That can leave one cell's modulus a fifth too high. The moduli are Voigt's averages, an upper bound. Neighbours are counted within 1.32 times the cation's usual distance to its three nearest anions, and their means are over the cations. The mean bond length averages each kind of bond's median. The formation energy is from the elements' crystals and molecules, whose runs had their own cutoff and k-meshes, with no correction. The electrons' responses are plain r²SCAN's. ε∞ is from our DFT code, by perturbation theory on a 3×3×3 mesh, with the cells as VASP had relaxed them. The ions' part of κ is VASP's, with Born charges from a finite field at one k-point. The spectrum is VASP's, of independent electrons on a 3×3×3 mesh, with the empty bands raised by HSE06's shift. Tauc's line is fitted where α is 30,000 to 200,000 per cm, and no gap is given where it ends well below the cells' lowest transitions. The index is at 633 nm, from our DFT code's ε∞, with that spectrum's dispersion.", "check_against_measurements": {"summary": "Against measurements on dense films and bulk glasses of oxides and oxynitrides, this method's mean error, and its root-mean-square error in a change, were: density 1% low and 5% (45 cases); Young's modulus 18% low and 21% (29 cases); index 1% high and 3% (34 cases); dielectric constant κ 3% low and 37% (76 cases); Tauc gap 13% low and 23% (31 cases, and 1 with no value). Over amorphous materials of all sorts, they were 1% high and 2% for 50 bond lengths, and 1% high and 13% for 53 coordination numbers. No formation energy or thermal conductivity was compared. Those cases had ε∞ from VASP's finite field at one k-point, so the index and κ with our DFT code's ε∞ haven't been compared with measurements.", "properties": {"density": {"bar": "met", "least_change_taken_as_resolved": "12%"}, "Young's modulus": {"bar": "missed, with an error in a change of 21% (23% among films), against a bar of 11% and 64% for predicting no change", "least_change_taken_as_resolved": "26%"}, "refractive index": {"bar": "missed, with an error in a change of 4.1% among films, against a bar of 3.5% and 19% for predicting no change", "least_change_taken_as_resolved": "7%"}, "dielectric constant κ": {"bar": "missed, with an error in a change of 37% (45% among films), against a bar of 15% and 90% for predicting no change", "least_change_taken_as_resolved": "57%"}, "mean bond length": {"bar": "missed, with an error in a change of 2.7% among films, against a bar of 2% and 22% for predicting no change", "least_change_taken_as_resolved": "4%"}, "mean coordination number": {"bar": "missed, with an error in a change of 13% (15% among films), against a bar of 10% and 69% for predicting no change", "least_change_taken_as_resolved": "17%"}}}, "density_g_per_cm3": {"mean": 6.716, "standard_error": 0.049, "cells": 6}, "youngs_modulus_gpa": {"mean": 105.844, "standard_error": 4.528, "cells": 6}, "refractive_index": {"mean": 2.198, "standard_error": 0.012, "cells": 4}, "static_dielectric_constant": {"mean": 15.363, "standard_error": 0.294, "cells": 4}, "mean_coordination": {"mean": 5.599, "standard_error": 0.03, "cells": 6}, "mean_bond_length_angstrom": {"mean": 2.145, "standard_error": 0.004, "cells": 6}, "formation_energy_ev_per_atom": {"mean": -1.759, "standard_error": 0.008, "cells": 6}, "reuss_lower_bound_on_youngs_modulus_gpa": 81.56, "neighbours": {"In": {"O": {"number": 5.665, "median_distance_angstrom": 2.159}}, "O": {"In": {"number": 3.297, "median_distance_angstrom": 2.159}, "Sn": {"number": 0.232, "median_distance_angstrom": 2.067}, "Zn": {"number": 0.22, "median_distance_angstrom": 2.021}}, "Sn": {"O": {"number": 5.857, "median_distance_angstrom": 2.067}}, "Zn": {"O": {"number": 4.588, "median_distance_angstrom": 2.021}}}, "notes_on_the_results": {"remarks": ["3 of the 6 melts showed Bragg peaks at first, and ended amorphous only when cooled again, faster.", "HSE06's highest filled and lowest empty levels at Γ, which may be a defect's, lie 2.07, 1.99, 1.94, 2.07 eV apart in the cells. It puts the six levels on each side of the gap 1.09 eV further apart, on average, than r²SCAN does.", "No Tauc gap is given, since the fitted line ends below the cells' lowest transitions.", "The cells' own indices are 2.165, 2.201, 2.219, 2.207, and those cells' mean density is 6.710 g/cm³."]}, "run_times": ["r²SCAN response to a field in our DFT code, 4 runs (97 to 98 atoms): 30 to 32 s each on one H100."]}